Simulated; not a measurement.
{"formula": "BaBiO(BO3)", "space_group": "Pnma", "property": "lattice thermal conductivity", "of": {"temperature_K": 300}, "method": {"name": "the phonons' Boltzmann equation with three-phonon, four-phonon and isotope scattering, and wave-like tunnelling between branches, on forces from r²SCAN", "program": "The DFT code, phono3py 4.13 and FourPhonon 1.3, with our own scripts for the force constants", "known_error": "In our test of r²SCAN near 300 K on 44 crystals that are bonded in three dimensions, it lay typically 13% above single crystals' measured values and 50% above polycrystals', and one in ten was off by a factor of 2."}, "notes": ["The crystal is taken as perfectly ordered, and any mixing of its elements on one kind of site, as in a solid solution, would usually lower the conductivity, and greatly if their masses differ widely.", "The conductivity is a mean over directions, for the perfect lattice as it is at 0 K, whether or not that survives to this temperature.", "The force constants were fitted to the forces in 50 randomly displaced supercells, with Born charges found by perturbation theory with r²SCAN.", "The strongest bonds set the cubic forces' share, which says little of a loosely held atom.", "The carriers' medians are weighted by the heat that each mode carries, and that of the free path needn't be the product of the other two. These medians follow whichever modes still carry the heat, so more scattering can raise them.", "The carriers' speed along a direction is only its part that way, and the figures that name no direction are of the mean.", "Branches are counted from the lowest at each wavevector.", "The phonons' mesh has 225 wavevectors, and a listed mode's share of the heat is that of all its equivalent wavevectors together. The modes nearest Γ also stand for the longer waves that the mesh misses, so their shares, and those of the lowest frequencies, depend on the mesh.", "Tunnelling between branches is in the conductivity, and is left out of the shares of the heat and of the medians.", "The grains' walls are taken to scatter every phonon. The values by axis within one grain have the bulk crystal's tunnelling.", "Wavevectors q are in the reciprocal axes of the conventional cell.", "The vibrations are calculated without spin–orbit coupling, which can shift them with such heavy atoms.", "The remaining notes are on the crystal's structure and ground state.", "With spin–orbit coupling a gap in r²SCAN is usually too narrow, so it needn't be nearer the real one than the gap without."], "structure": {"cell": {"a": 8.648, "b": 5.15, "c": 9.715}, "sites": [["Ba", "4c", 0.0069, 0.25, 0.184], ["Bi", "4c", 0.1936, 0.25, 0.562], ["B", "4c", 0.2987, 0.25, 0.9429], ["O", "4c", 0.311, 0.25, 0.0853], ["O", "4c", 0.4241, 0.25, 0.5839], ["O", "8d", 0.2066, 0.5141, 0.3771]], "relaxed_in": "r²SCAN", "starting_structure": "a calculated one from the Materials Project"}, "values": {"conductivity_W_per_m_K": 2.4, "conductivity_by_axis_W_per_m_K": {"a": 1.4, "b": 4.3, "c": 1.6}, "isotopically_pure_conductivity_W_per_m_K": 2.5, "conductivity_in_100_nm_grains_W_per_m_K": 1.9, "conductivity_by_axis_within_one_100_nm_grain_W_per_m_K": {"a": 0.96, "b": 3.5, "c": 1.1}, "frequency_below_which_heat_is_carried_in_100_nm_grains_cm-1": {"50%": 49, "90%": 199}, "percent_of_heat_by_the_lowest_three_branches_in_100_nm_grains": 49, "lattice_thermal_diffusivity_mm2_per_s": 1.2, "isochoric_heat_capacity_MJ_per_m3_K": 1.96, "heat_carriers": {"median_free_path_nm": 24, "median_speed_km_per_s": 1.9, "median_lifetime_ps": 11, "percent_of_heat_capacity_that_carries_half_the_heat": 1.0}, "heat_carriers_along_the_best_direction": {"median_speed_km_per_s": 1.6, "median_lifetime_ps": 8.2, "percent_of_heat_capacity_that_carries_half_the_heat": 1.7}, "heat_carriers_along_the_worst_direction": {"median_speed_km_per_s": 1.4, "median_lifetime_ps": 18, "percent_of_heat_capacity_that_carries_half_the_heat": 0.2}, "frequency_below_which_heat_is_carried_cm-1": {"50%": 42, "90%": 169}, "percent_of_heat_by_frequency_cm-1": {"0 to 50": 63, "50 to 100": 24, "100 to 150": 2, "150 to 200": 4, "200 to 250": 2, "250 to 300": 1, "over 300": 5}, "percent_of_heat_by_branch": {"1": 25, "2": 19, "3": 17, "4": 4, "5": 3, "6": 3, "7 to 84": 29}, "modes_that_carry_the_most_heat": [{"branch": 3, "at": "q = (0, 0, 1/5)", "equivalent_wavevectors": 2, "frequency_cm-1": 24, "speed_km_per_s": 3.3, "lifetime_ps": 47, "percent_of_heat": 3.5}, {"branch": 1, "at": "q = (0, 1/9, 0)", "equivalent_wavevectors": 2, "frequency_cm-1": 15, "speed_km_per_s": 2.1, "lifetime_ps": 92, "percent_of_heat": 2.9}, {"branch": 2, "at": "q = (0, 1/9, 0)", "equivalent_wavevectors": 2, "frequency_cm-1": 16, "speed_km_per_s": 2.3, "lifetime_ps": 70, "percent_of_heat": 2.8}, {"branch": 1, "at": "q = (1/5, 0, 0)", "equivalent_wavevectors": 2, "frequency_cm-1": 15, "speed_km_per_s": 1.9, "lifetime_ps": 90, "percent_of_heat": 2.6}, {"branch": 3, "at": "q = (1/5, 1/9, 0)", "equivalent_wavevectors": 4, "frequency_cm-1": 42, "speed_km_per_s": 4.2, "lifetime_ps": 11, "percent_of_heat": 2.4}, {"branch": 3, "at": "q = (0, 1/9, 1/5)", "equivalent_wavevectors": 4, "frequency_cm-1": 42, "speed_km_per_s": 4.4, "lifetime_ps": 9.7, "percent_of_heat": 2.3}, {"branch": 1, "at": "q = (1/5, 1/9, 1/5)", "equivalent_wavevectors": 8, "frequency_cm-1": 23, "speed_km_per_s": 1.8, "lifetime_ps": 29, "percent_of_heat": 2.2}, {"branch": 3, "at": "q = (0, 1/9, 0)", "equivalent_wavevectors": 2, "frequency_cm-1": 38, "speed_km_per_s": 4.9, "lifetime_ps": 12, "percent_of_heat": 2.1}], "heat_capacity_weighted_anharmonic_linewidth_percent_of_frequency": 2.8, "cubic_forces_at_classical_thermal_displacements_percent_of_harmonic": 15, "four_phonon_percent_of_heat_carrying_phonons_scattering": 9, "tunnelling_percent_of_conductivity": 10}, "ground_state": {"method": "r²SCAN", "program": "dft", "energy_above_hull_meV_per_atom": 0, "magnetic_order": "none"}, "notes_on_the_results": {"notes": ["The conductivity would be 10% higher without four-phonon scattering, and 2% lower in the relaxation-time approximation.", "Our own correction for the longest sound waves, which phono3py's mesh samples poorly, gives 14% of the conductivity.", "Tunnelling isn't calculated again for the mean values without four-phonon scattering, with one isotope of each element and in grains, but is held at 0.25 W/(m K).", "By the fitted force constants, the lowest optical mode at Γ is 46 cm⁻¹, with 71% of its kinetic energy on Bi and 18% on Ba; and the lowest mode of the waves that double the cell, at q = (0, 0, 1/2), is 31 cm⁻¹, moving the atoms mostly along b, with 58% of its kinetic energy on Bi, 29% on Ba and 10% on O. Under 40 cm⁻¹ the fit can be off by tens of cm⁻¹, and can hide a weak instability.", "A separate calculation of its harmonic spectrum, by frozen waves, found no imaginary mode at its own wavevectors.", "The remaining notes are on the crystal's structure and ground state.", "Without spin–orbit coupling, a wide gap in r²SCAN of an oxide of Bi is typically within about 10% of the measured edge of absorption."]}, "run_times": {"this_property": ["Drawing of randomly displaced supercells: 2 s on 4 vCPUs (AMD EPYC).", "r²SCAN single point, 54 runs: from 11 s (84 atoms, 4 k-points) to 46 s (140 atoms, 4 k-points) on 16 vCPUs (AMD EPYC), summing to 19 min.", "r²SCAN DFPT permittivity and Born charges with their ground state (28 atoms, 24 k-points, further k-points of its own for the field's response): 38 s on 16 vCPUs (AMD EPYC).", "phono3py and FourPhonon, phonon Boltzmann transport with three-phonon scattering and randomly sampled four-phonon processes, after a fit of force constants to given forces (28 atoms, 225 three-phonon q-points): 8.0 min on 16 vCPUs (AMD EPYC).", "Together these used 7.4 vCPU-hours."]}}